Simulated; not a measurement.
{"formula": "MnTiVSe2S2", "space_group": "Cm", "property": "surface energy and band edges", "of": {"face": "(0 0 1)", "terminations": ["Se, with V at 0.49 Å beneath it as cut", "Se, with TiS at 0.55 Å beneath it as cut"]}, "method": {"name": "r²SCAN on a slab, with HSE06 for the band edges that are marked so", "program": "dft", "known_error": "Magnets with a gap are untested, and on ten faces of other crystals ionisation energies were on average 0.8 eV too low in r²SCAN and 0.4 eV off in HSE06, and up to 1.7 and 1.1 too low."}, "notes": ["The slab was started in the crystal's magnetic order, and no other was tried at the face.", "The moments are sizes, for each element's outermost atoms, however deep those lie. Each is within a sphere whose radius is about 0.4 of its atom's shortest bond, so a change in that bond at the face changes the value by that alone.", "The cut breaks 4.1 Ti–Se (2.71 Å) and 4.1 V–Se (2.65 Å) bonds per nm², for the two new faces together.", "The slab's two sides differ, so its energy and stress are their means, and any pair of numbers is in the order of the terminations.", "The slab's atoms weren't shaken in DFT, so any distortion that orders the orbitals at the face may have been missed. In our tests with a U on six faces whose ions have a choice of orbitals, shaking lowered two surface energies, by 12 and 23%.", "The slab is bare and stoichiometric. A learned potential (PET-OMat) chose its cut and starting positions, from which r²SCAN relaxed it, with its middle held. A reconstruction may have been missed.", "The remaining notes are on the crystal's structure and ground state.", "r²SCAN can choose the wrong magnetic order, or give one to a crystal that really has none."], "caution": "Some of these results are doubtful; see the notes after them.", "structure": {"cell": {"a": 13.544, "b": 3.576, "c": 6.207, "beta": 116.62}, "sites": [["Mn", "2a", 0, 0, 0], ["Ti", "2a", 0.2604, 0, 0.2179], ["V", "2a", 0.748, 0, 0.7925], ["Se", "2a", 0.3682, 0, 0.7051], ["Se", "2a", 0.6399, 0, 0.3158], ["S", "2a", 0.1303, 0, 0.8142], ["S", "2a", 0.8782, 0, 0.2145]], "relaxed_in": "r²SCAN", "starting_structure": "a calculated one from the Open Quantum Materials Database", "slab": {"atoms": 42, "thickness_A": 16.6, "surface_cell": {"a": 7.01, "b": 7.15, "gamma": 104.9}}}, "values": {"mean_surface_energy_J_per_m2": 0.34, "ionisation_energy_eV": [5.53, 5.02], "electron_affinity_eV": [5.12, 4.61], "ionisation_energy_hse06_eV": [6.17, 5.25], "electron_affinity_hse06_eV": [5.21, 4.29], "mean_tensile_surface_stress_averaged_over_directions_N_per_m": 1.0, "outer_atoms_move_out_from_slab_middle_A": [{"Se": 0.08}, {"Se": 0.07}], "moment_within_spheres_of_topmost_atoms_μB": [{"V": 1.84, "Mn": 4.2}, {"V": 2.02, "Mn": 4.2}], "their_moment_within_spheres_in_the_crystal_μB": [{"V": 1.96, "Mn": 4.15}, {"V": 1.96, "Mn": 4.15}]}, "ground_state": {"method": "r²SCAN", "program": "dft", "energy_above_hull_meV_per_atom": 0, "magnetic_order": "antiferromagnetic"}, "notes_on_the_results": {"notes": ["The slab has a gap of at most 0.2 eV. That may be because its faces have states of their own or charge passes between them, but also because its d or f electrons have filled other orbitals than in the crystal, so all its values are doubtful.", "The remaining notes are on the crystal's structure and ground state.", "In its magnetic order, a distortion shifts atoms by up to 0.01 Å, which is averaged out in the structure that is given.", "Without a U, the gap in r²SCAN of a compound with moments on an open d shell can be several times too narrow."]}, "run_times": {"this_property": ["The learned potential PET-OMat, first guess at the structure, which DFT may not use (14 atoms): 8 s on 4 vCPUs (AMD EPYC).", "The learned potential PET-OMat, screening and relaxations of candidate slabs, 4 runs (at most 96 atoms): from 55 s (1 face) to 2.6 min (15 faces) on 16 vCPUs (Intel Xeon), summing to 6.0 min.", "r²SCAN single point, 22 runs (spin-polarised): from 28 s (14 atoms, 128 k-points) to 9.5 min (84 atoms, 40 k-points, cell with vacuum) on 16 vCPUs, summing to 73 min.", "r²SCAN single point, 2 runs (spin-polarised, cell with vacuum): 11 min (126 atoms, 27 k-points) and 11 min (112 atoms, 32 k-points) on 32 vCPUs (Intel Xeon).", "r²SCAN relaxation in a fixed cell, 6 runs (spin-polarised, cell with vacuum): from 56 s (28 atoms, 16 k-points, 6 steps) to 8.6 min (84 atoms, 8 k-points, 5 steps) on 16 vCPUs (Intel Xeon), summing to 27 min.", "r²SCAN relaxation in a fixed cell (126 atoms, 12 k-points, spin-polarised, cell with vacuum, 5 steps): 9.4 min on 32 vCPUs (Intel Xeon).", "r²SCAN single point with band energies, 3 runs (spin-polarised): from 13 s (14 atoms, 64 k-points, bands at 1 k-point) to 22 min (84 atoms, 12 k-points, bands at 17 k-points, cell with vacuum) on 16 vCPUs (Intel Xeon), summing to 25 min.", "r²SCAN single point with band energies (14 atoms, 36 k-points, bands at 1 k-point, spin-polarised): 41 s on 4 vCPUs (Intel Xeon).", "HSE06 single point with band energies (14 atoms, 36 k-points, bands at 8 k-points, spin-polarised): 1.9 min on 16 vCPUs (Intel Xeon).", "PBEsol+U single point (14 atoms, 8 k-points, spin-polarised): 10 s on 4 vCPUs (AMD EPYC).", "HSE06 single point (14 atoms, 36 k-points, spin-polarised): 5.9 min on 16 vCPUs (AMD EPYC).", "HSE06 single point, 3 runs (spin-polarised, cell with vacuum): from 6.0 min (28 atoms, 9 k-points) to 45 min (84 atoms, 4 k-points) on 16 vCPUs (Intel Xeon), summing to 93 min.", "Together these used 79 vCPU-hours.", "These runs were for 5 cuts of its faces together."]}}